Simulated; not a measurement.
{"formula": "CaLa3Zn2", "space_group": "P4/mmm", "property": "a calculation that gave no result", "of": {"calculation": "magnetocrystalline anisotropy", "settings": {"functional": "r2SCAN", "self-consistent": false}}, "method": {"name": "magnetocrystalline anisotropy, for the crystal as relaxed in r²SCAN", "program": "dft"}, "caution": "The crystal's structure or ground state is in some doubt; see the notes after the results.", "structure": {"cell": {"a": 3.829, "c": 12.829}, "sites": [["Ca", "1a", 0, 0, 0], ["La", "1d", 0.5, 0.5, 0.5], ["La", "2h", 0.5, 0.5, 0.2265], ["Zn", "2g", 0, 0, 0.3577]], "relaxed_in": "r²SCAN", "starting_structure": "a calculated one from the Alexandria database"}, "ground_state": {"method": "r²SCAN", "program": "dft", "energy_above_hull_meV_per_atom": 21, "magnetic_order": "ferrimagnetic", "kind_of_order_is_decided_in_this_method": false}, "notes_on_the_results": {"notes": ["The anisotropy is not settled, since the spins' response to spin–orbit coupling could not be solved.", "The remaining notes are on the crystal's structure and ground state.", "The magnetic order is undecided, since a rougher run with opposed spins, which are slight within the atomic spheres, ended near or below parallel spins and wasn't followed up. DFT often gives a metal weak moments that the real one lacks, so this one's may not be real."]}, "run_times": {"this_calculation": ["r²SCAN single point with force-theorem magnetic anisotropy, stopped by an error (6 atoms, 200 k-points, spin-polarised): 56 s on 16 vCPUs (AMD EPYC)."]}}